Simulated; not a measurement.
{"formula": "CdCl2", "space_group": "R-3m", "property": "relaxed structure and ground state", "method": {"name": "MS2", "program": "VASP 6.6.1", "in_general": "The crystal is relaxed with density functional theory in VASP, a plane-wave PAW code, using MS2, a meta-GGA functional, with spin. DFT starts from a learned potential's guess (PET-MAD or PET-OMat) where that lies near the starting structure, and from the starting structure too where the guess goes far. A few collinear magnetic orders are tried wherever a moment survives, and the relaxation keeps the starting symmetry unless such an order lowers it. All this is at 0 K, for perfectly ordered crystals, without zero-point energy, spin–orbit coupling, a Hubbard U or long-range dispersion forces. VASP gives the energies, forces and stresses, and our own optimiser moves the atoms and the cell, with the stress corrected for the finite cutoff. In our tests, runs on one structure settled in states up to 0.17 eV per atom apart, and volumes were up to 8% too small."}, "values": {"volume_Å3_per_atom": 26.73, "density_g_per_cm3": 3.8, "formation_energy_eV_per_atom": -1.169, "band_gap_eV": 4.21, "least_direct_gap_eV": 4.26, "magnetic_order": "none"}, "structure": {"cell": {"a": 3.847, "c": 18.774}, "sites": [["Cd", "3a", 0, 0, 0], ["Cl", "6c", 0, 0, 0.2572]], "relaxed_in": "MS2", "starting_structure": "a measured one from the Crystallography Open Database", "before_relaxation": {"space_group": "R-3m", "cell": {"a": 3.853, "c": 17.458}, "sites": [["Cd", "3a", 0, 0, 0], ["Cl", "6c", 0, 0, 0.25]]}}, "measured": ["Measured at an unlisted temperature: a = 3.853 Å and c = 17.458 Å (Zeitschrift für Kristallographie 74, 546, 1930; COD 1011332). Cells that old were often given in kX units, and so may be 0.2% too short. The relaxed volume is 7.2% larger. In the measured cell, the relaxed fractional coordinates put every atom within 0.13 Å of its measured place."], "notes_on_the_results": {"notes": ["Relaxed CdCl₂: space group R-3m, 3 atoms in the primitive cell, 26.73 Å³ per atom, 3.80 g/cm³", "Neighbours: Cd has 6 Cl at 2.64 Å [CdCl₆ octahedron, angles 87 to 93°]. Cl has 3 Cd at 2.64 Å. The shortest Cd–Cd distance is 3.85 Å.", "The strongest bonds, judged by their lengths, form layers, and the shortest contact between those is Cl–Cl at 4.06 Å.", "Formation energy: −1.169 eV per atom, from hcp Cd (space group P6_3/mmc) and Cl₂ molecules.", "Magnetism: no moments survive from a start with parallel spins.", "Band gap (MS2): 4.21 eV, indirect, from the zone-boundary point k = (0, 0, 1.5) to Γ. The least direct gap is 4.26 eV, at Γ. Here k is in the reciprocal axes of the conventional cell."]}, "run_times": {"this_calculation": ["VASP, MS2 single point (3 atoms, 64 k-points, spin-polarised, light settings): 28 s on 4 vCPUs (AMD EPYC).", "The learned potential PET-OMat, finite-difference Hessian to precondition DFT's relaxation, 2 runs (3 atoms): 8 to 10 s each on 4 vCPUs.", "VASP, MS2 relaxation, 2 runs (3 atoms): 1.8 min (64 k-points, 4 steps) and 1.8 min (256 k-points, 3 steps) on 4 vCPUs (AMD EPYC).", "VASP, MS2 single point with band energies (3 atoms, 108 k-points, bands at 135 k-points): 2.0 min on 4 vCPUs (AMD EPYC).", "Together these used 26 vCPU-minutes."]}}